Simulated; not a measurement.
{"formula": "Ta2Nb5Ru", "space_group": "Pbam", "property": "optical response and colour of a metal", "method": {"name": "r²SCAN", "program": "dft", "known_error": "In our tests on 21 metals, its reflectance near 633 nm missed the measured one by 4 percentage points in the median, but by 19 to 28 in copper, TiN and AuAl₂, and in an earlier test by 38 in VN."}, "notes": ["The spectrum is that of independent particles, without local fields or spin–orbit coupling. The free electrons' damping isn't calculated, but taken as 0.1 eV. The transitions between bands are smeared by 0.1 eV, and their lifetimes, which would smooth peaks and dips, are left out.", "A reflectance is a flat surface's at normal incidence, and the colour is that of its mirror reflection in daylight. They and ε are means over polarisations. The film is free-standing and has that mean ε, and the sunlight is AM1.5G. The sphere is far smaller than the wavelength, and a value for a range is a mean over photon energy.", "The lowest plasmon is taken as the first energy at which ε₁ rises through zero with an ε₂ under 2, or under 5 if that zero is sharp. The strongest peak of energy loss can lie far higher. Over 8 eV ε₁ often grazes zero, so the plasmon can be many eV wide, and another zero could have counted. Its energy hasn't been tested against measurement."], "values": {"unscreened_plasma_energy_of_free_electrons_eV": 6.42, "least_unscreened_plasma_energy_over_polarisations_eV": 5.24, "polarisation_of_plasmon_and_onset": "along c", "lowest_plasmon_eV": 11.0, "interband_onset_eV": null, "reflectance_percent": {"450 nm": 56, "550 nm": 60, "633 nm": 60, "650 nm": 61}, "permittivity_at_633_nm": {"ε1": -4.2, "ε2": 25}, "interband_ε2": {"0.5 eV": 79, "0.75 eV": 55, "1 eV": 39, "1.25 eV": 31, "1.5 eV": 25, "2 eV": 24, "3 eV": 19, "5 eV": 18}, "plasmonic_quality_−ε1/ε2_at_633_nm": 0.17, "colour_CIELAB": {"L*": 82, "a*": -1, "b*": 3, "C*": 3}, "sunlight_absorbed_by_an_opaque_piece_percent": 32, "daylight_through_a_10_nm_film_percent": 18, "width_of_hyperbolic_range_eV": 0.0, "absorption_of_a_small_sphere_in_water_um2_per_um3": {"400 to 700 nm": 12, "700 to 1350 nm": 4.0}, "mean_interband_ε2_from_800_to_2500_nm": 43}, "structure": {"cell": {"a": 6.529, "b": 13.112, "c": 3.243}, "sites": [["Ta", "4g", 0.2391, 0.3788, 0], ["Nb", "2b", 0, 0, 0.5], ["Nb", "4g", 0.2482, 0.1234, 0], ["Nb", "4h", 0.0085, 0.7494, 0.5], ["Ru", "2d", 0, 0.5, 0.5]], "relaxed_in": "r²SCAN", "starting_structure": "a calculated one from the Open Quantum Materials Database"}, "ground_state": {"method": "r²SCAN", "program": "dft", "energy_above_hull_meV_per_atom": 10, "magnetic_order": "none"}, "notes_on_the_results": {"notes": ["The free electrons' plasma energy is 6.42 eV (6.9 along a, 5.2 along b and 7.0 along c). The plasmon is given for light polarised along c, where the crystal conducts best. That polarisation's ε₁ first rises through zero at 3.92 eV, but with an ε₂ of 14 that is too damped to count as a plasmon. The lowest zero that is sharp, or has little loss, is the plasmon at 11.00 eV.", "Up to 8 eV, the mean ε₂ of the transitions between bands has a local peak of 20 at 4.8 eV. For light polarised along c, the ε₂ of the transitions between bands is already over 1 at 0.3 eV, the lowest energy that is looked at, so no onset is given. A clear window, in which it stays under 1 just above the plasmon, is looked for only where the plasmon lies under 5 eV.", "At 633 nm, depending on the polarisation, it reflects 60% along a, 59% along b and 62% along c, a contrast of 3 points.", "The absorption of a small sphere of it in water has no strong, clear peak between 0.5 and 5 eV, but rises to 29 μm² per μm³ by 5 eV. The sphere's plasmon needs ε₁ near −3.5 and a small ε₂.", "From 3.88 eV to 4.03 eV, ε₁ is negative for one polarisation and positive for another, and that is the widest of several such stretches. But to count as hyperbolic it has to be larger in size than ε₂ in both, and no such range is 0.05 eV wide. Within that stretch it comes nearest at 3.96 eV, where ε is 0.46 + 16i along a, −0.45 + 15i along b and 0.20 + 14i along c."]}, "run_times": {"this_property": ["r²SCAN single point with independent-particle optics (16 atoms, 252 k-points, 126-point k-mesh for the optics, 274 bands, k·p interpolation between the k-points): 89 s on 16 vCPUs (AMD EPYC)."]}}